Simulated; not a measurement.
{"formula": "CaMnTi2O6", "space_group": "P4_2mc", "property": "piezoelectric response", "method": {"name": "r²SCAN+U (U = 1.7 eV on Mn and 1.4 eV on Ti), from the Berry phases and stresses of strained cells, the Born charges and the vibrations at Γ, at 0 K, with those charges from Berry phases, and with the electronic permittivity in HSE06, in its magnetic order", "program": "dft", "known_error": "In our tests of r²SCAN on three crystals like wurtzite, d₃₃ was 2 to 20% from the measured one, and a soft crystal's coefficients, or those whose electrons' and atoms' parts largely cancel, can be much further off; none of those tests was on a magnet."}, "notes": ["Perturbation theory here doesn't take r²SCAN with spin, so the electronic permittivity, on which k² and g rest in part, is HSE06's. In our tests HSE06's electronic permittivity was 5% below the measured one in MnO, and 7 to 25% below PBEsol+U's in four oxides.", "The coefficients are the independent ones of one domain, in Voigt's notation, with x along a and y in the plane of a and b. e is for a held strain, and d for a free crystal. Both change sign in the inverted crystal.", "The remaining notes are on the crystal's structure and ground state.", "The measured crystal that matches it was made under high pressure, and may be only metastable at normal pressure.", "In our tests on oxides of divalent Mn or Ni, the gap in r²SCAN with a U was mostly too narrow, by up to 1.8 eV.", "r²SCAN+U can choose the wrong magnetic order, or give one to a crystal that really has none."], "structure": {"cell": {"a": 7.526, "c": 7.628}, "sites": [["Ca", "2a", 0, 0, 0], ["Ca", "2b", 0.5, 0.5, 0.0525], ["Mn", "2c", 0, 0.5, 0.0225], ["Mn", "2c", 0, 0.5, 0.5809], ["Ti", "8f", 0.245, 0.2574, 0.285], ["O", "4d", 0.1943, 0, 0.7371], ["O", "4d", 0.2977, 0, 0.3314], ["O", "4e", 0.2093, 0.5, 0.2023], ["O", "4e", 0.3052, 0.5, 0.8063], ["O", "8f", 0.1975, 0.3026, 0.5208]], "relaxed_in": "r²SCAN+U (U = 1.7 eV on Mn and 1.4 eV on Ti)", "starting_structure": "a measured one from the Crystallography Open Database"}, "values": {"largest_longitudinal_e_C_per_m2": 4.73, "largest_longitudinal_d_pC_per_N": 22.9, "largest_shear_d_pC_per_N": 21.0, "size_of_hydrostatic_d_pC_per_N": 12.0, "largest_longitudinal_g_mV_m_per_N": 47.5, "largest_thickness_coupling_k2_percent": 18.4, "largest_shear_thickness_coupling_k2_percent": 6.6, "largest_clamped_film_e31f_C_per_m2": 2.0, "largest_harvesting_figure_GPa": 8.7, "e_C_per_m2": {"e15": 0.47, "e31": 0.15, "e33": 4.73}, "d_pC_per_N": {"d15": 4.5, "d31": -5.5, "d33": 22.9}, "elastic_constants_GPa": {"C11": 357, "C12": 118, "C13": 120, "C33": 264, "C44": 103, "C66": 108}}, "ground_state": {"method": "r²SCAN+U", "program": "dft", "energy_above_hull_meV_per_atom": 14, "magnetic_order": "antiferromagnetic"}, "notes_on_the_results": {"notes": ["The longitudinal e is largest in size along c, at +4.73 C/m². Of that, −0.28 comes from the electrons with the atoms held, and +5.01 from the atoms' shifts.", "A plate's most nearly longitudinal thickness vibration has a coupling k² of up to 18.4%, with the plate's normal along c. Along it, the static permittivity with the cell held is 42.3, and the stiffness against stretching is 264 GPa. A shear thickness vibration's k² is up to 6.6%, with the normal along (x, y, z) = (0.55, 0.00, 0.83). Its motion is along (x, y, z) = (0.79, 0.00, −0.61), with an e of 1.86 C/m² in size and a stiffness at zero field of 94.2 GPa. The static permittivity along that normal is 58.2.", "In a film that its substrate holds in the plane, the transverse coefficient e₃₁,f, which is the charge on its faces for a stretch in the plane, is up to 2.00 C/m² in size, with the film's normal along c. With that normal, e₃₁,f is −2.00 C/m² for any stretch in the plane. Of the −2.00, +0.27 comes from the electrons with the atoms held, and −2.27 from the atoms' shifts, to which the vibration at 282 cm⁻¹ (63% O and 35% Ti, by kinetic energy) gives −1.30. The harvesting figure e₃₁,f²/ε is up to 8.7 GPa, with the normal along c, where the film's relative permittivity is 51.9.", "In size, the largest longitudinal d is 22.9 pC/N, along c. The largest voltage coefficient g of a plate with electrodes on its faces, which is d over the free crystal's permittivity, both along its normal, is 47.5 mV m/N, along c. The largest shear coefficient of any cut is 21.0 pC/N in size, with the field along any direction 37° from c, and the shear in a plane that contains the field. The hydrostatic coefficient, which is the polarisation that an equal pressure on all sides gives, is 12.0 pC/N in size. For a field along the polar axis, in whichever sense gives the larger result, the least of the three principal strain coefficients is −5.5 pC/N.", "For comparison, the crystal was relaxed again and calculated wholly in PBEsol, with a U of 3.9 eV on Mn. Its volume there is 1.1% smaller. Its gap on the k-mesh is then 1.67 eV. That gives a largest longitudinal e of 4.56 C/m² and d of 24.2 pC/N. That relaxation, and any run in PBEsol with phonons or Berry phases, count in this record's times, but not in its values."]}, "run_times": {"this_property": ["r²SCAN+U finite-difference Γ-point phonons with their ground state (40 atoms, 36 k-points, spin-polarised): 29 min on 16 vCPUs (AMD EPYC).", "r²SCAN+U single point with Berry-phase polarisation, 46 runs (40 atoms, spin-polarised): from 42 s (4×4×4 k-mesh) to 1.8 min (5×5×5 k-mesh) on 16 vCPUs, summing to 51 min.", "HSE06 single point (40 atoms, 3×3×3 k-mesh, spin-polarised): 2.2 min on 16 vCPUs (AMD EPYC).", "HSE06 DFPT permittivity and Born charges with their ground state (40 atoms, 3×3×3 k-mesh, further k-points of its own for the field's response, spin-polarised): 19 min on 32 vCPUs (AMD EPYC).", "PBEsol+U single point (40 atoms, 3×3×3 k-mesh, spin-polarised): 53 s on 4 vCPUs (AMD EPYC).", "PBEsol+U single point (40 atoms, 5×5×5 k-mesh, spin-polarised): 29 s on 16 vCPUs (AMD EPYC).", "PBEsol+U relaxation (40 atoms, 3×3×3 k-mesh, spin-polarised, 6 steps): 28 s on 16 vCPUs (AMD EPYC).", "PBEsol+U single point with band energies, 2 runs (40 atoms, 5×5×5 k-mesh, spin-polarised): 44 s (bands at 8 k-points) and 61 s (bands at 36 k-points) on 16 vCPUs (AMD EPYC).", "PBEsol+U DFPT Γ-point phonons, permittivity and Born charges with their ground state (40 atoms, 36 k-points, further k-points of its own for the field's response, spin-polarised): 9.6 min on 16 vCPUs (AMD EPYC).", "PBEsol+U single point with Berry-phase polarisation, 5 runs (40 atoms, 5×5×5 k-mesh, spin-polarised): 34 to 70 s each on 16 vCPUs, summing to 5.0 min.", "Together these used 37 vCPU-hours."]}}